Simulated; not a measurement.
{"formula": "Na2MnPd2O6", "space_group": "C2/m", "property": "refractive index and optical absorption", "method": {"name": "r²SCAN+U by independent particles, moved to HSE06's gap, without excitons, local fields, phonons or spin–orbit coupling", "program": "dft", "known_error": "We have no test on magnets, and in our tests on 54 other crystals with direct gaps over 1.2 eV, it missed the refractive index measured below the gap by 3% on average."}, "notes": ["HSE06 can hold up moments and open a false gap in a compound that is really a metal, as many with one d electron or a mixed valence are.", "The onsets share the error of HSE06's gap. In our tests on 44 magnetic insulators of 3d metals, HSE06 missed the measured gap, mostly an edge of absorption, by 0.7 eV on average, and was usually too wide.", "The remaining notes are on the crystal's structure and ground state.", "In our tests on oxides of divalent Mn or Ni, the gap in r²SCAN with a U was mostly too narrow, by up to 1.8 eV.", "r²SCAN+U can choose the wrong magnetic order, or give one to a crystal that really has none."], "caution": "Some of these results are doubtful; see the notes after them.", "values": {"refractive_index_at_long_wavelengths": 2.9, "electronic_permittivity": 8.39, "refractive_index_at_589_nm": 2.3, "refractive_index_at_589_nm_by_polarisation": {"at 16° from a": 1.7, "at 34° from c": 2.12, "at 3° from b": 2.99}, "birefringence_at_long_wavelengths": 0.827, "birefringence_at_589_nm": 1.288, "abbe_number": null, "onset_of_direct_absorption_at_1_per_μm_eV": 1.13, "onset_above_band_gap_eV": 0.07, "onset_of_direct_absorption_at_10_per_μm_eV": 1.19, "direct_absorption_at_589_nm_per_μm": 17, "efficiency_of_an_ideal_solar_cell_0.5_μm_thick_by_direct_absorption_percent": 30.4}, "structure": {"cell": {"a": 5.262, "b": 9.307, "c": 5.693, "beta": 108.08}, "sites": [["Na", "4g", 0, 0.1637, 0], ["Mn", "2c", 0, 0, 0.5], ["Pd", "4h", 0, 0.3349, 0.5], ["O", "4i", 0.2783, 0, 0.3027], ["O", "8j", 0.2373, 0.1788, 0.6972]], "relaxed_in": "r²SCAN+U (U = 1.7 eV on Mn)", "starting_structure": "a calculated one from the Alexandria database"}, "ground_state": {"method": "r²SCAN+U", "program": "dft", "energy_above_hull_meV_per_atom": 107, "magnetic_order": "antiferromagnetic"}, "notes_on_the_results": {"notes": ["Every transition is moved up by 0.90 eV, which makes the least direct gap 1.13 eV, as in HSE06. The band gap in HSE06 is 1.07 eV, and without phonons nothing is absorbed between the two.", "The transition across r²SCAN+U's least direct gap is weak: its Kane energy 2|p|²/m is 0.06 eV, as a mean over polarisations. No transition at that point up to 3.0 eV higher has a mean Kane energy of 1 eV. But absorption is strong just above that gap, so the transition across the least direct gap doesn't describe the edge.", "The polarisations' onsets lie close together: their spread, from where one reaches 1 per μm to where all do, is 0.05 eV.", "Up to 8 eV, the mean ε₂, smoothed by 0.1 eV, has peaks of 9.9 at 1.3 eV, 10 at 4.8 eV, 8.5 at 5.6 eV and 2.9 at 7.1 eV.", "Light of 589 nm lies above the direct gap, so the index there is the real part of a complex one, which we haven't tested and which can change fast with the wavelength. The mean index rises by 0.0636 from 656 to 486 nm, for an Abbe number of 20.3, which doesn't count, since the crystal absorbs at or near those wavelengths.", "Sunlight (AM1.5G) offers 45.0 mA/cm² above the band gap of 1.07 eV, of which a film 500 nm thick on a mirror, with no reflection at its front, absorbs 42.7 by direct transitions. With only the radiative loss of a perfect absorber with that gap, a film's efficiency would be 30.4%. That is as uncertain as the absorption near the edge.", "The shift exceeds the gap that it corrects, so the strength of the absorption near the edge is uncertain. Where that absorption is strong, the index is uncertain too, even at long wavelengths. In a magnet one shift for all transitions is crude, and those within an ion's own shell, which colour many such crystals, are missing."]}, "run_times": {"this_property": ["HSE06 single point with band energies (22 atoms, 32 k-points, bands at 8 k-points, spin-polarised): 87 s on 16 vCPUs (Intel Xeon).", "r²SCAN+U single point with independent-particle optics (22 atoms, 384 k-points, 192-point k-mesh for the optics, 196 bands, k·p interpolation between the k-points, spin-polarised): 3.4 min on 16 vCPUs (Intel Xeon).", "r²SCAN+U single point with independent-particle optics (22 atoms, 384 k-points, 1 k-point for the optics, 56 empty bands, spin-polarised): 2.1 min on 16 vCPUs (Intel Xeon).", "Together these used 1.9 vCPU-hours."]}}